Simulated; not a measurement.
{"formula": "AgCuAl2S4", "space_group": "I-42m", "property": "surface energy and band edges", "of": {"face": "(1 0 2)", "termination": "S, with AgCuAl2S2 at 0.14 Å beneath it as cut"}, "method": {"name": "r²SCAN on a slab, with HSE06 for the band edges that are marked so", "program": "dft", "known_error": "In our tests on ten faces, ionisation energies were on average 0.4 eV off in HSE06 and 0.8 in r²SCAN, and up to 1.1 and 1.7 too low (MgO), and seven faces' affinities 0.3 and 0.4 eV off on average, and up to 0.9 and 1.2; the surface energy is untested."}, "notes": ["The cut breaks 4.9 Al–S (2.28 Å), 2.4 Ag–S (2.51 Å) and 2.4 Cu–S (2.31 Å) bonds per nm², for the two new faces together.", "The slab is bare and stoichiometric. A learned potential (PET-OMat) chose its cut and starting positions, from which r²SCAN relaxed it, with its middle held. A reconstruction may have been missed.", "The remaining notes are on the crystal's structure and ground state.", "r²SCAN puts Cu's and Ag's filled d levels too high, so such a compound's gap is typically 0.6 to 1.1 eV too narrow, and can close."], "structure": {"cell": {"a": 5.307, "c": 11.192}, "sites": [["Ag", "2a", 0, 0, 0], ["Cu", "2b", 0, 0, 0.5], ["Al", "4d", 0, 0.5, 0.25], ["S", "8i", 0.2329, 0.2329, 0.3651]], "relaxed_in": "r²SCAN", "starting_structure": "a calculated one from the Alexandria database", "slab": {"atoms": 72, "thickness_A": 17.3, "surface_cell": {"a": 5.31, "b": 15.42, "gamma": 90.0}}}, "values": {"surface_energy_J_per_m2": 0.54, "ionisation_energy_eV": 5.62, "electron_affinity_eV": 3.8, "ionisation_energy_hse06_eV": 6.27, "electron_affinity_hse06_eV": 3.68, "gap_at_face_eV": 1.82, "tensile_surface_stress_averaged_over_directions_N_per_m": 0.5, "outer_atoms_move_out_from_slab_middle_A": {"S": 0.39}}, "ground_state": {"method": "r²SCAN", "program": "dft", "energy_above_hull_meV_per_atom": 39, "magnetic_order": "none"}, "run_times": {"this_property": ["The learned potential PET-OMat, first guess at the structure, which DFT may not use (8 atoms): 7 s on 4 vCPUs (AMD EPYC).", "The learned potential PET-OMat, screening and relaxations of candidate slabs, 3 runs (at most 128 atoms): from 58 s (1 face) to 5.0 min (12 faces) on 16 vCPUs, summing to 7.3 min.", "r²SCAN single point, 11 runs: from 9 s (8 atoms, 80 k-points) to 2.1 min (8 atoms, 1,452 k-points) on 4 vCPUs (AMD EPYC), summing to 5.7 min.", "r²SCAN single point, 11 runs (cell with vacuum): from 18 s (64 atoms, 3 k-points) to 91 s (48 atoms, 66 k-points) on 16 vCPUs (AMD EPYC), summing to 7.2 min.", "r²SCAN relaxation in a fixed cell, 8 runs (cell with vacuum): from 16 s (24 atoms, 16 k-points, 5 steps) to 72 s (72 atoms, 8 k-points, 6 steps) on 16 vCPUs (AMD EPYC), summing to 5.9 min.", "r²SCAN single point with band energies, 4 runs (cell with vacuum): from 31 s (32 atoms, 16 k-points, bands at 24 k-points) to 2.5 min (96 atoms, 8 k-points, bands at 13 k-points) on 16 vCPUs (AMD EPYC), summing to 7.2 min.", "r²SCAN single point with band energies (8 atoms, 75 k-points, bands at 1 k-point): 7 s on 4 vCPUs (AMD EPYC).", "HSE06 single point with band energies (8 atoms, 75 k-points, bands at 2 k-points): 6 s on 16 vCPUs (AMD EPYC).", "HSE06 single point, 4 runs (cell with vacuum): from 26 s (24 atoms, 9 k-points) to 2.2 min (64 atoms, 4 k-points) on 16 vCPUs (AMD EPYC), summing to 6.0 min.", "Together these used 9.4 vCPU-hours.", "These runs were for 5 cuts of its faces together."]}}